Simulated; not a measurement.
{"film": "amorphous In–Ga oxide (In:Ga = 3:1)", "defect": "one H in an oxygen vacancy", "method": "Plane-wave PAW DFT in VASP 6.6.1, with the potentials In_d, Ga_d_GW, Zn, O and H, at 450 eV, in a periodic amorphous cell of about 72 metal atoms, made self-consistent at the one k-point (¼, ¼, ¼). Each run begins with a rough one in PBEsol, which in a charged cell gives a BRMIX warning, as it starts from neutral atoms. Every run is a single point at a structure that r²SCAN relaxed in our DFT code, in a cell that a learned potential had quenched. A defect's structure is a minimum from a search about one site. It needn't be the lowest there, nor its charge the stable one. The cell has one defect for about 100 O, and a uniform background cancels any charge. Its O are matched to the perfect film's by the least movement, which also names any vacant site, and a distance from the defect is from the nearest of that site and its H. r²SCAN and LAK are meta-GGAs, and HSE06 is a screened hybrid. A hyperfine coupling, as ESR or ENDOR sees it, is between the cell's one unpaired electron and a nucleus, with the atoms at rest, scalar relativity and no spin–orbit coupling. It has an isotropic (Fermi contact) part and a dipolar one, and its principal values include both. The core's polarisation is included for O, and left out for the metals. The nuclear g-factors are 5.586 for ¹H, −0.758 for ¹⁷O, 1.231 for ¹¹⁵In, 1.344 for ⁶⁹Ga and 0.350 for ⁶⁷Zn, from PySCF's table. An atom's spin is that within its own sphere, so the atoms' spins add up to less than one, and H's small sphere holds only about 37% of a neutral H atom's. The spread is the share of the atoms over which the spin lies, by the participation ratio of their spins' sizes. The pattern's standard deviation is that in field of all the ESR lines together, resolved splittings included, from the couplings of all the cell's In, Ga and H, taken as those isotopes, over all directions, at a g of 2 and in a much greater field. It isn't one line's width, and where one nucleus gives most of it, ESR may see separate lines. In, Ga and Zn count as bonded to O within 2.65, 2.35 and 2.5 Å, and to H within 2.45, 2.2 and 2.25, and H to O within 1.3.", "film's_making": "The film is modelled by 8 cubic, periodic and stoichiometric cells of 180 atoms, with no surface and no hydrogen of their own. A learned potential cooled each from a melt, at 10 K/ps from 1,900 to 700 K, at no pressure. r²SCAN relaxed the cells to zero pressure, though a cube keeps a shear stress of about 1 GPa, and aged them: it put a vacancy (neutral, and +2) or a proton at each O, or a hydride beside each metal atom, relaxed, undid that and relaxed again, and kept any form that was over 0.04 eV lower with no O–O or metal–metal bond. A wider search can still find lower ones. A sputtered or ALD film isn't made so, and its structure may differ.", "known_errors": "Such a form is almost never the stable one, and many sites have none. Of about 2,100, 99% lay over the mean of the two neighbouring charges in HSE06, and a neutral H atom by 1.7 to 3.2 eV. In eight small radicals in r²SCAN, each element's largest principal values were on average within 3% of those of PySCF with all electrons. In another, whose spin lies in a p orbital of O, r²SCAN's isotropic part there was 50% too large, and HSE06's 4%. At a Zn with spin in its d shell, the core's term that is left out can exceed the isotropic coupling. In six defects' cells in r²SCAN, four k-points moved the largest isotropic coupling by at most 3%, though in three the gap closed, so a larger cell, which wasn't tried, might not hold the electron so. LAK's and HSE06's values are at r²SCAN's structure, and would differ at their own. No second code has repeated a film.", "lab_check": "Against the largest principal values at ten nuclei, of interstitial Zn in ZnSe, H in CaF₂, muonium in MgO and the radicals ZnH, GaO and InO, HSE06's median miss was 5%, with eight within 30%, which passes our bars of 15% and three quarters. r²SCAN's was 5%, and LAK's 6%. But the only Ga and In among them, in GaO and InO, were 46 and 68% too small in HSE06, 30 and 44% in r²SCAN, and 10 and 12% in LAK. We found no measured coupling of a vacancy, or in a film.", "series": "Hyperfine couplings: single H atoms in oxygen vacancies in amorphous In–Ga oxide (In:Ga = 3:1)", "cell": {"name": "cell 3, site 144, from a later search", "atoms_with_no_defect": "In54 Ga18 O108", "side_Å": 13.35, "film's_density_g/cm³": 6.51}, "charge": "0", "hydrogen_is": "H on metal", "metals_about_the_vacant_site_in_the_perfect_film": "In2Ga", "atoms_within_4_Å_of_the_defect_or_described_below,_by_their_numbers_in_this_cell,_xyz_in_Å": "the vacant site: -0.56 -2.05 -1.42; H 179: 0.00 0.00 0.00; In 40: -1.42 -1.09 0.51; Ga 60: 1.16 -2.65 -1.06; O 75: -2.01 -0.84 -1.60; In 20: 1.37 1.63 -0.20; In 3: -1.52 -2.23 -3.53; O 160: 0.49 1.23 -2.18; O 118: 1.68 1.07 1.87; O 86: -0.19 -1.91 2.02; Ga 71: -1.26 0.67 -2.40; O 154: -0.32 2.81 0.01; O 88: 2.27 -1.73 0.10; O 151: -2.45 0.34 1.63; O 112: -3.13 -3.27 -2.44; O 162: -3.07 -2.48 0.38; O 165: 2.14 -3.10 -2.57; O 131: 1.22 -4.33 -0.14; O 93: -1.39 -0.15 -4.05; O 140: 0.09 -3.03 -4.57; In 50: -2.94 -4.32 -0.58; O 74: -0.66 -5.41 -2.06; In 47: 0.77 -0.46 3.34; O 109: 3.42 0.85 -0.42; In 37: -4.13 -1.54 -1.58; In 23: 0.84 -4.76 -3.41; O 104: -0.46 1.25 3.64; Ga 59: -0.01 -5.76 -0.37; In 34: 3.54 0.03 1.62; O 99: -2.32 2.18 -2.37; In 25: 3.41 -4.97 -0.79", "electrons": "one more than O²⁻, OH⁻, H⁻ and H₂ need", "energy_over_the_mean_of_the_two_neighbouring_charges'_forms_in_HSE06_in_dft,_which_is_positive_if_this_form_is_never_the_stable_one_eV": 1.61, "spin's_spread": {"r²SCAN": 0.032, "LAK": 0.031, "HSE06": 0.028}, "atom_with_the_most_spin_in_its_sphere": {"r²SCAN": "Ga 60", "LAK": "Ga 60", "HSE06": "Ga 60"}, "nuclei,_which_are_any_H_and_the_atoms_with_the_most_spin_or_contact_density": [{"nucleus": "¹H of atom 179", "neighbours_(and_how_many_O_each_metal_has)": "In at 1.86 Å (4 O), In at 2.14 Å (5 O); nearest O at 2.56 and 2.70 Å", "spin_in_s,_p_and_d": {"r²SCAN": "0.024 0.000 0.000", "LAK": "0.022 0.000 0.000", "HSE06": "0.021 0.000 0.000"}, "isotropic_coupling_MHz": {"r²SCAN": 92.4, "LAK": 85.0, "HSE06": 78.8}, "principal_values_MHz": {"r²SCAN": [90.4, 91.0, 95.7], "LAK": [83.0, 83.6, 88.2], "HSE06": [76.7, 77.2, 82.6]}}, {"nucleus": "⁶⁹Ga of atom 60", "neighbours": "O at 1.85, 1.85 and 1.91 Å; nearest metal In at 3.16 Å", "from_the_defect_Å": 1.86, "in_the_perfect_film": "O at 1.82, 1.85, 1.85 and 1.93 Å; nearest metal In at 3.16 Å", "moved_from_there_Å": 0.07, "spin_in_s,_p_and_d": {"r²SCAN": "0.112 0.112 0.001", "LAK": "0.118 0.112 -0.001", "HSE06": "0.115 0.113 0.004"}, "isotropic_coupling_MHz": {"r²SCAN": 2164, "LAK": 2312, "HSE06": 2197}, "principal_values_MHz": {"r²SCAN": [2091, 2094, 2306], "LAK": [2233, 2236, 2465], "HSE06": [2123, 2125, 2343]}}, {"nucleus": "¹⁷O of atom 165", "neighbours_(and_how_many_O_each_metal_has)": "Ga at 1.85 Å (3 O), In at 2.23 Å (5 O), In at 2.27 Å (6 O)", "from_the_defect_Å": 3.12, "in_the_perfect_film": "Ga at 1.85 Å (4 O), In at 2.24 Å (6 O), In at 2.25 Å (5 O)", "moved_from_there_Å": 0.05, "spin_in_s,_p_and_d": {"r²SCAN": "0.005 0.072 0.000", "LAK": "0.006 0.078 0.000", "HSE06": "0.006 0.069 0.000"}, "isotropic_coupling_MHz": {"r²SCAN": -46.9, "LAK": -49.9, "HSE06": -46.5}, "principal_values_MHz": {"r²SCAN": [-32.4, -32.8, -75.7], "LAK": [-35.3, -36.1, -78.4], "HSE06": [-32.0, -32.6, -74.9]}}, {"nucleus": "¹⁷O of atom 131", "neighbours_(and_how_many_O_each_metal_has)": "Ga at 1.89 Å (4 O), Ga at 1.91 Å (3 O), In at 2.38 Å (6 O), In at 2.44 Å (7 O)", "from_the_defect_Å": 3.16, "in_the_perfect_film": "Ga at 1.91 Å (4 O), Ga at 1.93 Å (4 O), In at 2.30 Å (5 O), In at 2.42 Å (7 O)", "moved_from_there_Å": 0.08, "spin_in_s,_p_and_d": {"r²SCAN": "0.004 0.051 0.000", "LAK": "0.005 0.055 0.000", "HSE06": "0.005 0.049 0.000"}, "isotropic_coupling_MHz": {"r²SCAN": -39.8, "LAK": -41.9, "HSE06": -39.9}, "principal_values_MHz": {"r²SCAN": [-29.5, -29.6, -60.4], "LAK": [-31.5, -31.6, -62.6], "HSE06": [-29.7, -30.0, -60.1]}}, {"nucleus": "¹¹⁵In of atom 3", "neighbours": "O at 2.08, 2.12, 2.15, 2.20 and 2.43 Å; nearest metal Ga at 3.12 Å", "from_the_defect_Å": 2.33, "in_the_perfect_film": "O at 2.09, 2.14, 2.18, 2.22 and 2.23 Å; nearest metal Ga at 3.34 Å", "moved_from_there_Å": 0.16, "spin_in_s,_p_and_d": {"r²SCAN": "0.007 0.006 0.003", "LAK": "0.005 0.005 0.004", "HSE06": "0.008 0.006 0.003"}, "isotropic_coupling_MHz": {"r²SCAN": 208, "LAK": 138, "HSE06": 208}, "principal_values_MHz": {"r²SCAN": [198, 199, 226], "LAK": [129, 130, 157], "HSE06": [197, 198, 229]}}, {"nucleus": "¹¹⁵In of atom 40", "neighbours": "O at 2.09, 2.11, 2.17 and 2.21 Å; H at 1.86 Å; nearest metal Ga at 3.40 Å", "from_the_defect_Å": 1.86, "in_the_perfect_film": "O at 2.08, 2.10, 2.15, 2.15 and 2.24 Å; nearest metal In at 3.34 Å", "moved_from_there_Å": 0.31, "spin_in_s,_p_and_d": {"r²SCAN": "-0.004 0.001 0.005", "LAK": "-0.006 -0.001 0.006", "HSE06": "-0.004 0.002 0.005"}, "isotropic_coupling_MHz": {"r²SCAN": -131, "LAK": -149, "HSE06": -120}, "principal_values_MHz": {"r²SCAN": [-119, -135, -138], "LAK": [-137, -154, -156], "HSE06": [-107, -125, -128]}}, {"nucleus": "¹¹⁵In of atom 25", "neighbours": "O at 2.15, 2.18, 2.20, 2.21, 2.38 and 2.40 Å; nearest metal Ga at 3.11 Å", "from_the_defect_Å": 4.97, "in_the_perfect_film": "O at 2.15, 2.18, 2.18, 2.19 and 2.30 Å; nearest metal Ga at 3.16 Å", "moved_from_there_Å": 0.15, "spin_in_s,_p_and_d": {"r²SCAN": "0.001 0.000 0.000", "LAK": "0.001 0.000 0.000", "HSE06": "0.001 0.000 0.000"}, "isotropic_coupling_MHz": {"r²SCAN": 45.3, "LAK": 33.1, "HSE06": 37.4}, "principal_values_MHz": {"r²SCAN": [44.1, 44.8, 47.0], "LAK": [31.9, 32.5, 34.9], "HSE06": [36.2, 36.7, 39.1]}}], "ESR_pattern's_standard_deviation_mT": {"whole": {"r²SCAN": 90.8, "LAK": 95.1, "HSE06": 91.8}, "without_the_nucleus_that_adds_most": {"r²SCAN": 27.5, "LAK": 22.5, "HSE06": 26.5}}, "run_times": ["r²SCAN single point with spin, and hyperfine couplings, in VASP (180 atoms): 2,524 s on 16 vCPUs (AMD EPYC).", "LAK single point with spin, and hyperfine couplings, in VASP (180 atoms): 4,475 s on 16 vCPUs (AMD EPYC).", "HSE06 single point with spin, and hyperfine couplings, in VASP (180 atoms): 4,344 s on 32 vCPUs (AMD EPYC)."]}